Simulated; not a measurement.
{"series": "Ions by the loss of SH from Al(SH)X, in the gas", "what_changes": "the ligand X", "about": "These values are gathered from the members' own records, and the series may have further members that aren't given here. A pair of members is compared in the methods that have both. The methods disagree on it if two put it in opposite orders, each by more than any stated margin, and it's otherwise too close to tell if one is within that margin. Signs are counted likewise. A percentage is null where the mean size is within the margin. Agreement between methods doesn't show that they're right.", "quantities": [{"quantity": "the threshold at 0 K of dissociative attachment, with the electron on what is lost, in eV", "methods_and_checks": ["A threshold is the least energy that an electron has to bring for the parts at rest, with no barrier or resonance calculated, and a negative one means that the step gives out energy. Single points in PySCF, in a triple-zeta basis with diffuse functions (quadruple zeta for CCSD(T)), on ωB97X-D3(BJ) structures, with a shared spin–orbit shift and, unless the value is vertical, zero-point energy. A member may never have been made. Each ion has the lowest form that any start reached. Other isomers weren't searched for, and may lie lower. Thresholds of attachment aren't checked against measurements."], "members": [{"member": "e⁻ + AlH(SH) → AlH + SH⁻ (X = H)", "ωB97M-V": 0.22, "PBE0-D3(BJ)": 0.58, "r²SCAN-D4": 0.72, "B2GP-PLYP-D3(BJ)": 0.46, "CCSD(T)": 0.34}, {"member": "e⁻ + AlMe(SH) → AlMe + SH⁻ (X = Me)", "ωB97M-V": 0.17, "PBE0-D3(BJ)": 0.52, "r²SCAN-D4": 0.64, "B2GP-PLYP-D3(BJ)": 0.4, "CCSD(T)": 0.26}, {"member": "e⁻ + AlCl(SH) → AlCl + SH⁻ (X = Cl)", "ωB97M-V": -0.42, "PBE0-D3(BJ)": -0.04, "r²SCAN-D4": 0.09, "B2GP-PLYP-D3(BJ)": -0.16, "CCSD(T)": -0.27}, {"member": "e⁻ + Al(SH)2 → Al(SH) + SH⁻ (X = SH, sulfanyl)", "ωB97M-V": -0.14, "PBE0-D3(BJ)": 0.23, "r²SCAN-D4": 0.36, "B2GP-PLYP-D3(BJ)": 0.11, "CCSD(T)": -0.01}], "agreement": {"margin": 0.05, "all methods": {"on_each_member's_sign": {"agree": 2, "disagree": 2}, "on_each_pair's_order": {"agree": 5, "disagree": 0, "too_close_to_tell": 1}}, "PBE0-D3(BJ) against ωB97M-V": {"on_each_member's_sign": {"agree": 2, "disagree": 1, "too_close_to_tell": 1}, "on_each_pair's_order": {"agree": 5, "disagree": 0, "too_close_to_tell": 1}, "mean_difference": 0.365, "mean_absolute_difference_as_percent_of_the_mean_size": 153.7, "mean_absolute_difference_in_changes_between_members_as_percent_of_their_mean_size": 4.5}, "r²SCAN-D4 against ωB97M-V": {"on_each_member's_sign": {"agree": 2, "disagree": 2}, "on_each_pair's_order": {"agree": 5, "disagree": 0, "too_close_to_tell": 1}, "mean_difference": 0.495, "mean_absolute_difference_as_percent_of_the_mean_size": 208.4, "mean_absolute_difference_in_changes_between_members_as_percent_of_their_mean_size": 5.4}, "B2GP-PLYP-D3(BJ) against ωB97M-V": {"on_each_member's_sign": {"agree": 3, "disagree": 1}, "on_each_pair's_order": {"agree": 5, "disagree": 0, "too_close_to_tell": 1}, "mean_difference": 0.245, "mean_absolute_difference_as_percent_of_the_mean_size": 103.2, "mean_absolute_difference_in_changes_between_members_as_percent_of_their_mean_size": 4.5}, "CCSD(T) against ωB97M-V": {"on_each_member's_sign": {"agree": 3, "disagree": 0, "too_close_to_tell": 1}, "on_each_pair's_order": {"agree": 5, "disagree": 0, "too_close_to_tell": 1}, "mean_difference": 0.122, "mean_absolute_difference_as_percent_of_the_mean_size": 51.6, "mean_absolute_difference_in_changes_between_members_as_percent_of_their_mean_size": 8.5}}}, {"quantity": "the threshold at 0 K of dissociative ionisation, in eV", "methods_and_checks": ["A threshold is the least energy that an electron has to bring for the parts at rest, with no barrier or resonance calculated, and a negative one means that the step gives out energy. Single points in PySCF, in a triple-zeta basis with diffuse functions (quadruple zeta for CCSD(T)), on ωB97X-D3(BJ) structures, with a shared spin–orbit shift and, unless the value is vertical, zero-point energy. A member may never have been made. Each ion has the lowest form that any start reached. Other isomers weren't searched for, and may lie lower. The check that follows covers only the members that are marked as within it. On 16 measured thresholds of dissociative ionisation (of halomethanes, three hydrides and three carbonyls), ωB97M-V is off by a mean of 0.25 eV (2.1%), which passes the limit of 3% that was set beforehand, as do its trends."], "members": [{"member": "e⁻ + AlH(SH) → AlH⁺ + SH + 2 e⁻ (X = H)", "ωB97M-V": 10.69, "PBE0-D3(BJ)": 10.9, "r²SCAN-D4": 10.94, "B2GP-PLYP-D3(BJ)": 10.75, "CCSD(T)": 10.87}, {"member": "e⁻ + AlMe(SH) → AlMe⁺ + SH + 2 e⁻ (X = Me)", "ωB97M-V": 10.17, "PBE0-D3(BJ)": 10.35, "r²SCAN-D4": 10.41, "B2GP-PLYP-D3(BJ)": 10.25, "CCSD(T)": 10.36}, {"member": "e⁻ + AlCl(SH) → AlCl⁺ + SH + 2 e⁻ (X = Cl)", "ωB97M-V": 11.13, "PBE0-D3(BJ)": 11.28, "r²SCAN-D4": 11.27, "B2GP-PLYP-D3(BJ)": 11.15, "CCSD(T)": 11.22}, {"member": "e⁻ + Al(SH)2 → Al(SH)⁺ + SH + 2 e⁻ (X = SH, sulfanyl)", "ωB97M-V": 10.69, "PBE0-D3(BJ)": 10.86, "r²SCAN-D4": 10.89, "B2GP-PLYP-D3(BJ)": 10.74, "CCSD(T)": 10.84}], "agreement": {"margin": 0.05, "all methods": {"on_each_member's_sign": {"agree": 4, "disagree": 0}, "on_each_pair's_order": {"agree": 5, "disagree": 0, "too_close_to_tell": 1}}, "PBE0-D3(BJ) against ωB97M-V": {"on_each_member's_sign": {"agree": 4, "disagree": 0}, "on_each_pair's_order": {"agree": 5, "disagree": 0, "too_close_to_tell": 1}, "mean_difference": 0.177, "mean_absolute_difference_as_percent_of_the_mean_size": 1.7, "mean_absolute_difference_in_changes_between_members_as_percent_of_their_mean_size": 6.6}, "r²SCAN-D4 against ωB97M-V": {"on_each_member's_sign": {"agree": 4, "disagree": 0}, "on_each_pair's_order": {"agree": 5, "disagree": 0, "too_close_to_tell": 1}, "mean_difference": 0.208, "mean_absolute_difference_as_percent_of_the_mean_size": 1.9, "mean_absolute_difference_in_changes_between_members_as_percent_of_their_mean_size": 12.8}, "B2GP-PLYP-D3(BJ) against ωB97M-V": {"on_each_member's_sign": {"agree": 4, "disagree": 0}, "on_each_pair's_order": {"agree": 5, "disagree": 0, "too_close_to_tell": 1}, "mean_difference": 0.0525, "mean_absolute_difference_as_percent_of_the_mean_size": 0.5, "mean_absolute_difference_in_changes_between_members_as_percent_of_their_mean_size": 6.6}, "CCSD(T) against ωB97M-V": {"on_each_member's_sign": {"agree": 4, "disagree": 0}, "on_each_pair's_order": {"agree": 5, "disagree": 0, "too_close_to_tell": 1}, "mean_difference": 0.152, "mean_absolute_difference_as_percent_of_the_mean_size": 1.4, "mean_absolute_difference_in_changes_between_members_as_percent_of_their_mean_size": 11.5}}}, {"quantity": "the threshold at 0 K of dissociative attachment, with the electron on what remains, in eV", "methods_and_checks": ["A threshold is the least energy that an electron has to bring for the parts at rest, with no barrier or resonance calculated, and a negative one means that the step gives out energy. Single points in PySCF, in a triple-zeta basis with diffuse functions (quadruple zeta for CCSD(T)), on ωB97X-D3(BJ) structures, with a shared spin–orbit shift and, unless the value is vertical, zero-point energy. A member may never have been made. Each ion has the lowest form that any start reached. Other isomers weren't searched for, and may lie lower. Thresholds of attachment aren't checked against measurements."], "members": [{"member": "e⁻ + AlH(SH) → AlH⁻ + SH (X = H)", "ωB97M-V": 2.43, "PBE0-D3(BJ)": 2.44, "r²SCAN-D4": 2.51, "B2GP-PLYP-D3(BJ)": 2.53, "CCSD(T)": 2.38}, {"member": "e⁻ + AlCl(SH) → AlCl⁻ + SH (X = Cl)", "ωB97M-V": 1.83, "PBE0-D3(BJ)": 1.87, "r²SCAN-D4": 1.98, "B2GP-PLYP-D3(BJ)": 1.92, "CCSD(T)": 1.83}, {"member": "e⁻ + Al(SH)2 → Al(SH)⁻ + SH (X = SH, sulfanyl)", "ωB97M-V": 1.96, "PBE0-D3(BJ)": 1.99, "r²SCAN-D4": 2.06, "B2GP-PLYP-D3(BJ)": 2.03, "CCSD(T)": 1.93}], "agreement": {"margin": 0.05, "all methods": {"on_each_member's_sign": {"agree": 3, "disagree": 0}, "on_each_pair's_order": {"agree": 3, "disagree": 0}}, "PBE0-D3(BJ) against ωB97M-V": {"on_each_member's_sign": {"agree": 3, "disagree": 0}, "on_each_pair's_order": {"agree": 3, "disagree": 0}, "mean_difference": 0.0267, "mean_absolute_difference_as_percent_of_the_mean_size": 1.3, "mean_absolute_difference_in_changes_between_members_as_percent_of_their_mean_size": 5.0}, "r²SCAN-D4 against ωB97M-V": {"on_each_member's_sign": {"agree": 3, "disagree": 0}, "on_each_pair's_order": {"agree": 3, "disagree": 0}, "mean_difference": 0.11, "mean_absolute_difference_as_percent_of_the_mean_size": 5.3, "mean_absolute_difference_in_changes_between_members_as_percent_of_their_mean_size": 11.7}, "B2GP-PLYP-D3(BJ) against ωB97M-V": {"on_each_member's_sign": {"agree": 3, "disagree": 0}, "on_each_pair's_order": {"agree": 3, "disagree": 0}, "mean_difference": 0.0867, "mean_absolute_difference_as_percent_of_the_mean_size": 4.2, "mean_absolute_difference_in_changes_between_members_as_percent_of_their_mean_size": 5.0}, "CCSD(T) against ωB97M-V": {"on_each_member's_sign": {"agree": 3, "disagree": 0}, "on_each_pair's_order": {"agree": 3, "disagree": 0}, "mean_difference": -0.0267, "mean_absolute_difference_as_percent_of_the_mean_size": 1.3, "mean_absolute_difference_in_changes_between_members_as_percent_of_their_mean_size": 8.3}}}]}